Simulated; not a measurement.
{"formula": "C12H24MnN10O8", "space_group": "P-1", "property": "orbital make-up of the electronic states", "method": {"name": "r²SCAN+rVV10, with Löwdin's projections of the states", "program": "our DFT code", "known_error": "In our tests on 61 crystals, our DFT code and VASP agreed within 0.05 eV on a centre and 1 point on a share nine times in ten, but another choice of orbitals often changes a share by 10 to 60% of itself, and typically moves a centre by 0.1 eV, or by 0.3 for an early metal's d and 0.7 for a metal's p."}, "notes": ["Our DFT code projects the states on free atoms' orbitals, made orthogonal by Löwdin's method, and our own script averages over energy, so counts and shares are approximate.", "A shell's centre is the mean energy of the middle 80% of its filled states, over all its element's atoms, and its marks are the means around their 10% and 90% points. Its count includes its share of the bonds, so a formally empty shell has one too.", "Energies are from the valence-band top, and states are counted down to −12 eV. A shell may have gaps between its marks, so its centre is a mean and needn't be a level. Weight in a distant band can pull a mark far out, and the centre too.", "The shares of the highest filled and the lowest empty state are means over any states that are degenerate with them. Those within 0.3 eV can differ, since a flatter band nearby can outweigh that state.", "The rest of the states lies in shells that aren't named, such as most elements' outer s, or in no orbital, as between the atoms. Most metals' empty p shells aren't projected on, so their neighbours' counts and shares take in part of that weight.", "The remaining notes are on the crystal's structure and ground state.", "Without a U, the gap in r²SCAN+rVV10 of a compound with moments on an open d shell can be several times too narrow.", "r²SCAN+rVV10 can choose the wrong magnetic order, or give one to a crystal that really has none."], "caution": "Some of these results are doubtful; see the notes after them.", "values": {"filled_shells": {"Mn 3d": {"electrons_per_atom": 5.2, "centre_eV": -1.69, "lower_mark_eV": -4.8, "upper_mark_eV": -0.1}, "C 2p": {"electrons_per_atom": 2.5, "centre_eV": -6.19, "lower_mark_eV": -10.1, "upper_mark_eV": -2.6}, "O 2p": {"electrons_per_atom": 5.1, "centre_eV": -5.61, "lower_mark_eV": -9.3, "upper_mark_eV": -3.2}, "N 2p": {"electrons_per_atom": 3.2, "centre_eV": -5.15, "lower_mark_eV": -10.3, "upper_mark_eV": -2.8}, "H 1s": {"electrons_per_atom": 0.5, "centre_eV": -8.0, "lower_mark_eV": -9.9, "upper_mark_eV": -5.0}}, "shares_within_0.3_eV_of_the_valence_band_top_percent": {"Mn 3d": 68, "O 2p": 11, "N 2p": 10, "H 1s": 2, "C 2p": 2, "the rest": 8}, "shares_within_0.3_eV_of_the_conduction_band_bottom_percent": {"C 2p": 65, "N 2p": 29, "Mn 3d": 1, "the rest": 4}, "shares_of_the_highest_filled_state_percent": {"Mn 3d": 66, "N 2p": 14, "O 2p": 8, "C 2p": 2, "H 1s": 2, "the rest": 9}, "shares_of_the_lowest_empty_state_percent": {"C 2p": 65, "N 2p": 26, "Mn 3d": 4, "the rest": 5}, "other_spins_edge_below_the_valence_band_top_eV": 1.54, "other_spins_edge_above_the_conduction_band_bottom_eV": 0.05, "top_and_bottom_have_opposite_spins": true}, "structure": {"cell": {"a": 7.922, "b": 8.59, "c": 8.565, "alpha": 83.45, "beta": 65.72, "gamma": 71.03}, "sites": [["Mn", "1a", 0, 0, 0], ["C", "2i", 0.0001, 0.1587, 0.3042], ["C", "2i", 0.0415, 0.7785, 0.537], ["C", "2i", 0.0946, 0.2923, 0.4786], ["C", "2i", 0.2109, 0.7896, 0.4004], ["C", "2i", 0.2756, 0.9198, 0.5936], ["C", "2i", 0.3296, 0.8603, 0.4305], ["O", "2i", 0.0919, 0.7443, 0.0487], ["O", "2i", 0.2991, 1.0017, 0.9381], ["O", "2i", 0.3503, 0.5101, 0.8028], ["O", "2i", 0.4153, 0.2464, 0.0001], ["N", "2i", 0.0892, 0.3377, 0.6252], ["N", "2i", 0.1115, 0.912, 0.7247], ["N", "2i", 0.2408, 0.3936, 0.5799], ["N", "2i", 0.2466, 0.3194, 0.3452], ["N", "2i", 0.3341, 0.3829, 0.4129], ["H", "2i", 0.0356, 0.6973, 0.1629], ["H", "2i", 0.1304, 0.1646, 0.1957], ["H", "2i", 0.18, 0.6568, 0.9615], ["H", "2i", 0.249, 0.7437, 0.2737], ["H", "2i", 0.3054, 0.4731, 0.7254], ["H", "2i", 0.3348, 0.0959, 0.9561], ["H", "2i", 0.3642, 0.975, 0.6233], ["H", "2i", 0.3477, 0.286, 0.1215], ["H", "2i", 0.3839, 0.9041, 0.9703], ["H", "2i", 0.4005, 0.3442, 0.9282], ["H", "2i", 0.463, 0.8698, 0.328], ["H", "2i", 0.4606, 0.5491, 0.7256]], "relaxed_in": "r²SCAN+rVV10", "starting_structure": "a measured one from the Crystallography Open Database"}, "ground_state": {"method": "r²SCAN+rVV10", "program": "our DFT code", "energy_above_hull_meV_per_atom": 184, "magnetic_order": "ferromagnetic", "kind_of_order_is_decided_in_this_method": false}, "notes_on_the_results": {"notes": ["What a shell has below the lowest energy that is counted, as in the 2s bands of N, O and F, is left out, so its count can be short. That limit may run through a band here, so the marks and centres of C 2p and N 2p may depend on it.", "The remaining notes are on the crystal's structure and ground state.", "Its volume ends 6% smaller than in the measured structure from which it began. The calculation leaves out thermal and zero-point expansion.", "The magnetic order is undecided, since the lowest states are too close to rank with confidence. The spins lie 7.9 Å or more apart and hardly couple, so they would be paramagnetic at all but the lowest temperatures."]}, "run_times": {"this_property": ["Our DFT code, r²SCAN+rVV10 single point with density of states (55 atoms, 48 k-points, 392-point k-mesh for the density of states, spin-polarised): 4.5 min on 16 vCPUs (AMD EPYC)."]}}